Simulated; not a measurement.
{"formula": "Sc6C3Se2", "space_group": "C2/m", "property": "magnetic ground state among collinear orders", "method": {"name": "r²SCAN", "program": "dft", "known_error": "On metals with no moment on V to Ni or in an f shell in our tests, it told rightly whether a magnet has a net moment or is an antiferromagnet in 4 of 7, gave moments to 7 of 18 that have no magnetic order, and made weak magnets' moments several times too large. Its competing phases and elements may have used one too. Put on one zero, their energies agreed within 0.13 meV per atom in nine of ten, but about one magnetic run in fifty ended in another state."}, "notes": ["The moments are spins alone, and a site's is that within a sphere whose radius is about 0.4 of its atom's shortest bond.", "A label such as Sc1 counts that element's sites, in the structure's order."], "caution": "Some of these results are doubtful; see the notes after them.", "values": {"magnetic_order": "ferromagnetic", "kind_of_order_is_decided_in_this_method": false, "net_moment_μB_per_formula_unit": 0.97, "magnetisation_T": 0.06, "site_moments_μB": {"Sc1": 0.03, "Sc2": 0.04}, "spin_polarisation_at_fermi_level_percent": -19, "list_of_orders": [{"order": "parallel spins", "energy_meV_per_magnetic_atom": 0}, {"order": "no moments", "energy_meV_per_magnetic_atom": 19.2}]}, "structure": {"cell": {"a": 5.957, "b": 10.315, "c": 6.492, "beta": 107.88}, "sites": [["Sc", "4i", 0.2653, 0, 0.8104], ["Sc", "8j", 0.2291, 0.1691, 0.1946], ["C", "2a", 0, 0, 0], ["C", "4g", 0, 0.3321, 0], ["Se", "4h", 0, 0.1659, 0.5]], "relaxed_in": "r²SCAN", "starting_structure": "a calculated one from the Alexandria database"}, "ground_state": {"method": "r²SCAN", "program": "dft", "energy_above_hull_meV_per_atom": 0}, "notes_on_the_results": {"notes": ["By their coarse meshes of k-points, the list's energies can be several meV off.", "The polarisation is averaged over about 0.1 eV, and is negative since it favours the minority spin.", "The magnetic order is undecided, since a rougher run with opposed spins, which are slight within the atomic spheres, ended near or below parallel spins and wasn't followed up. The values are for the lowest of the other states. The pairs that Se bridges at over 140° are Sc–Se–Sc at 5.46 Å (179°) and 5.48 Å (179°). DFT often gives a metal weak moments that the real one lacks, so this one's may not be real.", "No state is clearly lower than this one, of those found from seven collinear starts. The list's distances and energies, per Sc, are from rougher runs with fewer k-points, on the structure relaxed from parallel spins. With the two compared states relaxed and with the full k-points, the best other state lies 17.5 meV per Sc higher. Most of the moment lies outside the spheres of the atoms that count as magnetic, so these energies aren't couplings between those atoms' spins. One rougher run, whose opposed spins are slight within the atomic spheres, ended 0.8 meV per Sc below parallel spins, and isn't counted among the other states. So parallel spins may lead by less or not at all."]}}